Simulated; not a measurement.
{"formula": "CaY2Si2S8", "space_group": "Cc", "property": "lattice thermal conductivity", "of": {"temperature_K": 600}, "method": {"name": "the phonons' Boltzmann equation with three-phonon, four-phonon and isotope scattering, and wave-like tunnelling between branches, on forces from r²SCAN", "program": "The DFT code, phono3py 4.13 and FourPhonon 1.3, with our own scripts for the force constants", "known_error": "In our tests near 300 K, some in PBEsol, crystals that were too anharmonic for this method or had imaginary modes came out at 0.3 to 4 times the measured value."}, "notes": ["The crystal is taken as perfectly ordered, and any mixing of its elements on one kind of site, as in a solid solution, would usually lower the conductivity, and greatly if their masses differ widely.", "An element's sites are numbered in the order in which the structure lists them.", "Wavevectors q are in the reciprocal axes of the conventional cell.", "The remaining notes are on the crystal's structure and ground state.", "The gap in r²SCAN is typically 20 to 30% too narrow, by our tests."], "caution": "Some of these results are doubtful; see the notes after them.", "values": {"conductivity_W_per_m_K": null}, "structure": {"cell": {"a": 15.19, "b": 8.935, "c": 9.961, "beta": 120.45}, "sites": [["Ca", "4a", 0, 0.0752, 0], ["Y", "4a", 0.1661, 0.4325, 0.4824], ["Y", "4a", 0.3204, 0.0993, 0.9935], ["Si", "4a", 0.0773, 0.2625, 0.7179], ["Si", "4a", 0.2551, 0.2392, 0.2664], ["S", "4a", 0.0951, 0.0502, 0.8198], ["S", "4a", 0.1069, 0.3223, 0.182], ["S", "4a", 0.2263, 0.3467, 0.7924], ["S", "4a", 0.26, 0.0155, 0.2013], ["S", "4a", 0.3263, 0.3711, 0.1696], ["S", "4a", 0.3324, 0.2503, 0.5132], ["S", "4a", 0.494, 0.2414, 0.9708], ["S", "4a", 0.4981, 0.0934, 0.2878]], "relaxed_in": "r²SCAN", "starting_structure": "a guess, made by putting other elements into another crystal's structure, and relaxing or resizing it with learned potentials"}, "ground_state": {"method": "r²SCAN", "program": "dft", "energy_above_hull_meV_per_atom": 4, "magnetic_order": "none"}, "notes_on_the_results": {"notes": ["The conductivity isn't settled, since at 600 K the calculated widths of its phonons are on average 11.8% of their frequencies, and we trust this perturbation theory only up to 8%. The fitted force constants give no imaginary phonon.", "The solution itself came to 0.52 W/(m K), as a mean over directions. That and the figures below may be far off, and count as no values. In our tests, crystals that were too anharmonic mostly came out at 0.4 to 0.9 times their measured conductivities, but CuI at 4 times. The force constants were fitted to the forces in 142 randomly displaced supercells, with Born charges found by perturbation theory with r²SCAN.", "By direction, the solution came to 0.47 W/(m K) along a, 0.47 along b and 0.60 along c, and its principal values are 0.47, 0.47 and 0.63. The lowest lies 4° from a.", "The heat capacity is 1.78 MJ/(m³ K). In displacements as large as classical thermal motion's, the cubic forces are 23% of the harmonic ones. The strongest bonds set that figure, which says little of a loosely held atom. Over all the modes, most of which carry little heat, the phonons' widths are on average 11.8% of their frequencies. Four-phonon collisions make 26% of the scattering of those that carry the heat.", "Half of the heat is carried by phonons below 40 cm⁻¹, and nine tenths below 153, in a spectrum that reaches 582 and whose widest gap runs from 404 to 515. Half is carried by free paths of over 3.7 nm, in modes that hold 0.32% of the heat capacity. Half is carried by phonons that are faster than 2.3 km/s, and half by those that live longer than 1.4 ps. These medians follow whichever modes still carry the heat, so more scattering can raise them.", "By frequency, in steps of 50 cm⁻¹ from zero, the shares of the heat are 68, 16, 6, 3, 2 and 1%, with 5% above 300. By branch, counted from the lowest at each wavevector, the first 6 carry 15, 31, 24, 3, 5 and 1%, and the other 72 together 21%.", "These are the 8 modes with the largest shares of the heat on this mesh of 210 wavevectors, each with its number of equivalent wavevectors, its frequency, speed and lifetime, and their joint share: branch 3 at q = (0, 0, 1/5), ×2, 43 cm⁻¹, 5.2 km/s, 1.8 ps, 5.0%; branch 2 at q = (0, 1/7, 0), ×2, 14 cm⁻¹, 2.6 km/s, 11 ps, 4.9%; branch 2 at q = (1/3, 0, 0), ×2, 21 cm⁻¹, 2.4 km/s, 7.0 ps, 4.3%; branch 3 at q = (1/3, 0, 0), ×2, 40 cm⁻¹, 4.3 km/s, 2.0 ps, 3.9%; branch 3 at q = (1/3, 0, −1/5), ×2, 37 cm⁻¹, 4.2 km/s, 2.0 ps, 3.7%; branch 1 at q = (1/3, 0, 0), ×2, 21 cm⁻¹, 2.9 km/s, 3.8 ps, 3.4%; branch 3 at q = (0, 1/7, 0), ×2, 24 cm⁻¹, 4.3 km/s, 2.6 ps, 3.1%; branch 2 at q = (0, 1/7, 1/5), ×4, 24 cm⁻¹, 2.6 km/s, 2.3 ps, 2.6%. The modes nearest Γ also stand for the longer waves that the mesh misses, so their shares, and those of the lowest frequencies, depend on the mesh. The four-phonon rates are sampled at random, so the lifetime and share of a mode that is scattered mostly that way can be far off.", "It would be 10% higher without four-phonon scattering, the same with one isotope of each element, and the same by relaxation times, which treat every collision as resisting the flow. Tunnelling between modes gives 75% of it, or 0.39 W/(m K), which is left out of the shares of the heat above. Our own correction for the longest sound waves, which phono3py's mesh samples poorly, gives 5% of the conductivity. In grains of 100 nm, whose walls scatter every phonon, it is 0.51 W/(m K), or 98% as much. That includes 0.39 W/(m K) of tunnelling, which was calculated again with the walls' scattering added to the modes' widths. Of the heat in those grains, tunnelling aside, half is carried below 40 cm⁻¹ and nine tenths below 161, and the lowest three branches carry 69%. With tunnelling, the conductivity within such a grain is 0.46 W/(m K) along a, 0.46 along b and 0.59 along c. Tunnelling isn't calculated again for the mean values without four-phonon scattering and with one isotope of each element, but is held at 0.39 W/(m K).", "By the fitted force constants, the lowest optical mode at Γ is 51 cm⁻¹, with 53% of its kinetic energy on S (18% on S2 and 12% on S5), 26% on Y (21% on Y1) and 14% on Ca; and the lowest mode of the waves that double the cell, at q = (1/2, 1/2, 0), is 28 cm⁻¹, with 47% of its kinetic energy on S (14% on S2), 32% on Y (18% on Y1 and 13% on Y2) and 12% on Ca. Under 40 cm⁻¹ the fit can be off by tens of cm⁻¹, and can hide a weak instability. A mode can be low because its atoms are heavy, so these shares needn't show which atom is held most loosely.", "At 600 K its phonons are strongly damped. Heat then also shifts their frequencies, which is left out, and can change the value by a third or more.", "A separate calculation of its harmonic spectrum, by frozen waves, found no imaginary mode at its own wavevectors."]}, "run_times": {"this_property": ["Drawing of randomly displaced supercells: 5 s on 4 vCPUs (Intel Xeon).", "r²SCAN single point, 146 runs: from 7 s (104 atoms, 2 k-points) to 79 s (130 atoms, 9 k-points) on 16 vCPUs, summing to 57 min.", "r²SCAN DFPT permittivity and Born charges with their ground state (26 atoms, 24 k-points, further k-points of its own for the field's response): 40 s on 16 vCPUs (Intel Xeon).", "phono3py and FourPhonon, phonon Boltzmann transport with three-phonon scattering and randomly sampled four-phonon processes, after a fit of force constants to given forces (26 atoms, 210 three-phonon q-points): 20 min on 16 vCPUs (AMD EPYC).", "Together these used 21 vCPU-hours."]}}